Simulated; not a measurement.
{"formula": "AgTeO3", "space_group": "P2_1/c", "property": "electric field gradients and quadrupole couplings", "method": {"name": "r²SCAN", "program": "dft", "known_error": "In our tests on 74 crystals, 83 quadrupole couplings of various elements lay typically 10% from the measured ones, and within 25% four times in five, though small ones can be far off."}, "notes": ["The gradients are for atoms at rest. Vzz is the tensor's principal value of largest size. A coupling is the size of eQVzz/h, for the isotope's tabulated quadrupole moment Q (Stone, IAEA, INDC(NDS)-0833, 2021). A site's number counts its element's sites in the structure's order.", "Spin–orbit coupling is left out, which can move the gradients at and beside Te. In our tests it moved some heavy elements' by next to nothing, and Bi's in Bi₂Se₃ by over half.", "The remaining notes are on the crystal's structure and ground state.", "r²SCAN puts Cu's and Ag's filled d levels too high, so such a compound's gap is typically 0.8 to 1.5 eV too narrow, and can close."], "caution": "Some of these results are doubtful; see the notes after them.", "values": {"sites": {"Ag1": {"Vzz_1e21_V_per_m2": -12.6, "asymmetry": 0.42}, "Ag2": {"Vzz_1e21_V_per_m2": -11.0, "asymmetry": 0.81}, "Te1": {"Vzz_1e21_V_per_m2": -61.1, "asymmetry": 0.09}, "Te2": {"Vzz_1e21_V_per_m2": 3.8, "asymmetry": 0.33}, "O1": {"Vzz_1e21_V_per_m2": 11.7, "asymmetry": 0.33, "Vzz_axis": "along a (towards a neighbouring Te)", "isotope": "17O", "quadrupole_coupling_size_MHz": 7.22, "highest_NQR_line_MHz": 2.12}, "O2": {"Vzz_1e21_V_per_m2": 11.2, "asymmetry": 0.75, "Vzz_axis": "towards a neighbouring Te", "isotope": "17O", "quadrupole_coupling_size_MHz": 6.95, "highest_NQR_line_MHz": 1.92}, "O3": {"Vzz_1e21_V_per_m2": 12.1, "asymmetry": 0.57, "Vzz_axis": "towards a neighbouring Te", "isotope": "17O", "quadrupole_coupling_size_MHz": 7.48, "highest_NQR_line_MHz": 2.13}, "O4": {"Vzz_1e21_V_per_m2": 11.1, "asymmetry": 0.92, "Vzz_axis": "at 22° to its shortest bond (to Te)", "isotope": "17O", "quadrupole_coupling_size_MHz": 6.9, "highest_NQR_line_MHz": 1.85}, "O5": {"Vzz_1e21_V_per_m2": -10.5, "asymmetry": 0.97, "Vzz_axis": "at 86° to its shortest bond (to Te)", "isotope": "17O", "quadrupole_coupling_size_MHz": 6.5, "highest_NQR_line_MHz": 1.73}, "O6": {"Vzz_1e21_V_per_m2": -11.3, "asymmetry": 0.82, "Vzz_axis": "at 89° to its shortest bond (to Te)", "isotope": "17O", "quadrupole_coupling_size_MHz": 7.02, "highest_NQR_line_MHz": 1.91}}}, "structure": {"cell": {"a": 6.517, "b": 6.958, "c": 13.313, "beta": 90.75}, "sites": [["Ag", "4e", 0.0155, 0.1737, 0.4282], ["Ag", "4e", 0.032, 0.5516, 0.3104], ["Te", "4e", 0.365, 0.1573, 0.6432], ["Te", "4e", 0.494, 0.636, 0.5898], ["O", "4e", 0.0806, 0.1458, 0.6408], ["O", "4e", 0.3092, 0.1529, 0.8037], ["O", "4e", 0.3084, 0.6728, 0.1311], ["O", "4e", 0.3336, 0.0543, 0.1614], ["O", "4e", 0.3387, 0.1846, 0.4854], ["O", "4e", 0.3399, 0.5813, 0.4647]], "relaxed_in": "r²SCAN", "starting_structure": "a calculated one from the Materials Project"}, "ground_state": {"method": "r²SCAN", "program": "dft", "energy_above_hull_meV_per_atom": 0, "magnetic_order": "none"}, "notes_on_the_results": {"notes": ["By Löwdin's projections, O1's p orbital along the axis of Vzz holds 1.46 electrons, and the two across it 1.79 each on average; O3's p orbital along the axis of Vzz holds 1.47 electrons, and the two across it 1.80 each on average; O6's p orbital along the axis of Vzz holds 1.88 electrons, and the two across it 1.58 each on average. These counts move charge from anions to cations, so they compare only between sites with like neighbours, and to about 0.03 electron. In our tests such counts followed large changes of a gradient, but not always those of about 10%.", "Where the asymmetry is near 1, Vzz's sign and axis say little."]}, "run_times": {"this_property": ["r²SCAN single point with electric field gradients (40 atoms, 64 k-points): 30 s on 16 vCPUs (AMD EPYC).", "r²SCAN single point (40 atoms, 64 k-points): 50 s on 16 vCPUs (AMD EPYC).", "Together these used 21 vCPU-minutes."]}}